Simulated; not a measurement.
{"formula": "Sc2PdIn", "space_group": "P4/mmm", "property": "relaxed structure and formation energy", "method": {"name": "r²SCAN", "program": "dft", "known_error": "On alloys and other crystals with few anions or none in our tests, it missed measured formation enthalpies by 0.05 eV per atom and volumes by 1.5% on average. Its competing phases and elements may have used any of our builds. Put on one zero, their energies agreed within 0.13 meV per atom in nine of ten, but about one magnetic run in fifty ended in another state."}, "notes": ["A learned potential took the relaxation's first steps, and DFT finished it. No distortion of lower symmetry was looked for, except any that an order of spins or orbitals brings, so the crystal may be unstable against one.", "The hull is built from a list of measured and predicted phases of these elements, in the same method. Most of those were relaxed by a learned potential and then loosely by DFT, which in a few left the potential's cell as it was.", "In our tests the cohesive energies of 22 transition metals missed by 0.4 eV per atom on average, and a compound carries its elements' errors in proportion.", "The states at the Fermi level are averaged over about 0.1 eV.", "The formation energy is relative to hcp Sc (ferromagnetic in r²SCAN, unlike the real metal; the moments lower that metal by about 40 meV per Sc atom), fcc Pd (ferromagnetic in r²SCAN, unlike the real metal; the moments lower that metal by about 10 meV per Pd atom) and tetragonal In.", "Our list of phases has no other structure of this formula, so none was compared."], "structure": {"cell": {"a": 3.337, "c": 7.254}, "sites": [["Sc", "2g", 0, 0, 0.2205], ["Pd", "1c", 0.5, 0.5, 0], ["In", "1d", 0.5, 0.5, 0.5]], "relaxed_in": "r²SCAN", "before_relaxation": {"source": "a calculated one from the Alexandria database", "space_group": "P4/mmm", "cell": {"a": 3.307, "c": 7.456}, "sites": [["Sc", "2g", 0, 0, 0.2223], ["Pd", "1c", 0.5, 0.5, 0], ["In", "1d", 0.5, 0.5, 0.5]]}}, "values": {"formation_energy_eV_per_atom": -0.726, "energy_above_hull_meV_per_atom": 29, "cohesive_energy_eV_per_atom": 4.36, "band_gap_eV": 0.0, "states_at_fermi_level_per_eV_per_atom": 0.6, "unenhanced_sommerfeld_coefficient_mJ_per_K2_per_mol_of_atoms": 1.42, "density_g_per_cm3": 6.39, "volume_Å3_per_atom": 20.2, "magnetic_order": "none", "dimensions_of_bonding": 3, "is_polar": false, "nearest_neighbours_Å": {"Sc–Pd": 2.85, "Sc–In": 3.11}, "neighbours": {"Sc": "4 Pd at 2.85 Å, 4 In at 3.11 Å and 5 Sc (1 at 3.20 and 4 at 3.34 Å)", "Pd": "8 Sc at 2.85 Å and 4 Pd at 3.34 Å", "In": "8 Sc at 3.11 Å and 4 In at 3.34 Å"}, "shortest_distances_of_other_pairs_Å": {"Pd–In": 3.63}, "lowest_mixture_of_other_formulas": [{"formula": "Sc5Pd2In4", "space_group": "Pbam", "share_of_atoms": 0.55, "formation_energy_eV_per_atom": -0.746, "structure_is_by_analogy": true}, {"formula": "ScPd", "space_group": "Pm-3m", "share_of_atoms": 0.3, "formation_energy_eV_per_atom": -0.908, "structure_is_from": "the Materials Project"}, {"formula": "Sc2In", "space_group": "P6_3/mmc", "share_of_atoms": 0.15, "formation_energy_eV_per_atom": -0.477, "structure_is_from": "the Materials Project"}], "energy_above_that_mixture_meV_per_atom": 29}, "notes_on_the_results": {"notes": ["The relaxed crystal is itself among the listed phases, one from Alexandria.", "No lower state came from starting with parallel or opposed spins."]}, "run_times": {"relaxation_and_ground_state": ["The learned potential PET-MAD, first guess at the structure, which DFT may not use (4 atoms): 12 s on 4 vCPUs (Intel Xeon).", "r²SCAN single point, 11 runs: from 4 s (4 atoms, 100 k-points, spin-polarised) to 11 s (8 atoms, 192 k-points, spin-polarised, light settings) on 4 vCPUs, summing to 80 s.", "r²SCAN relaxation, 2 runs (4 atoms): 14 s (486 k-points, 4 steps) and 95 s (2,700 k-points, 7 steps) on 4 vCPUs.", "r²SCAN single point with band energies (4 atoms, 576 k-points, bands at 234 k-points): 7 s on 4 vCPUs (AMD EPYC 9R45).", "Together these used 14 vCPU-minutes."]}}